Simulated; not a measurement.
{"formula": "GaGeTe3", "space_group": "Cmc2_1", "property": "optical response and colour of a metal", "method": {"name": "r²SCAN+rVV10", "program": "dft", "known_error": "In our tests on 21 metals, its reflectance near 633 nm missed the measured one by 4 percentage points in the median, but by 19 to 28 in copper, TiN and AuAl₂, and in an earlier test by 38 in VN."}, "notes": ["The spectrum is that of independent particles, without local fields or spin–orbit coupling. The free electrons' damping isn't calculated, but taken as 0.1 eV. The transitions between bands are smeared by 0.1 eV, and their lifetimes, which would smooth peaks and dips, are left out.", "A reflectance is a flat surface's at normal incidence, and the colour is that of its mirror reflection in daylight. They and ε are means over polarisations. The film is free-standing and has that mean ε, and the sunlight is AM1.5G. The sphere is far smaller than the wavelength, and a value for a range is a mean over photon energy.", "Local fields would change ε most for light polarised perpendicular to its layers.", "The lowest plasmon is taken as the first energy at which ε₁ rises through zero with an ε₂ under 2, or under 5 if that zero is sharp. The strongest peak of energy loss can lie far higher. Over 8 eV ε₁ often grazes zero, so the plasmon can be many eV wide, and another zero could have counted. Its energy hasn't been tested against measurement."], "values": {"unscreened_plasma_energy_of_free_electrons_eV": 2.2, "least_unscreened_plasma_energy_over_polarisations_eV": 1.73, "polarisation_of_plasmon_and_onset": "along a", "lowest_plasmon_eV": 16.51, "interband_onset_eV": null, "reflectance_percent": {"450 nm": 46, "550 nm": 37, "633 nm": 37, "650 nm": 37}, "permittivity_at_633_nm": {"ε1": 12, "ε2": 8.6}, "interband_ε2": {"0.5 eV": 13, "0.75 eV": 11, "1 eV": 11, "1.25 eV": 9.8, "1.5 eV": 6.4, "2 eV": 8.2, "3 eV": 19, "5 eV": 8.6}, "colour_CIELAB": {"L*": 68, "a*": 1, "b*": -10, "C*": 10}, "sunlight_absorbed_by_an_opaque_piece_percent": 61, "daylight_through_a_10_nm_film_percent": 39, "width_of_hyperbolic_range_eV": 0.0, "absorption_of_a_small_sphere_in_water_um2_per_um3": {"400 to 700 nm": 7.0, "700 to 1350 nm": 4.9}, "mean_interband_ε2_from_800_to_2500_nm": 10}, "structure": {"cell": {"a": 4.066, "b": 21.226, "c": 6.875}, "sites": [["Ga", "4a", 0, 0.123, 0], ["Ge", "4a", 0, 0.3356, 0.0663], ["Te", "4a", 0, 0.0975, 0.3694], ["Te", "4a", 0, 0.2297, 0.8081], ["Te", "4a", 0, 0.4383, 0.3393]], "relaxed_in": "r²SCAN+rVV10", "starting_structure": "a calculated one from the Alexandria database"}, "ground_state": {"method": "r²SCAN+rVV10", "program": "dft", "energy_above_hull_meV_per_atom": 72, "magnetic_order": "none"}, "notes_on_the_results": {"notes": ["The free electrons' plasma energy is 2.20 eV (2.6 along a, 1.7 along b and 2.2 along c). The plasmon is given for light polarised along a, where the crystal conducts best. That polarisation's ε₁ first rises through zero at 0.67 eV, but with an ε₂ of 9.4 that is too damped to count as a plasmon. The lowest zero that is sharp, or has little loss, is the plasmon at 16.51 eV.", "Up to 8 eV, the mean ε₂ of the transitions between bands has a local peak of 20 at 3.0 eV. For light polarised along a, the ε₂ of the transitions between bands is already over 1 at 0.3 eV, the lowest energy that is looked at, so no onset is given. A clear window, in which it stays under 1 just above the plasmon, is looked for only where the plasmon lies under 5 eV.", "At 633 nm, depending on the polarisation, it reflects 36% along a, 34% along b and 39% along c, a contrast of 5 points.", "Between 0.5 and 5 eV, a small sphere of it in water absorbs with its most prominent peak at 1.32 eV, where its cross-section for each volume is 6.9 μm² per μm³ and ε is 3.2 + 10i for the polarisation that absorbs most. By 5 eV that cross-section has risen further, to 62. The sphere's plasmon needs ε₁ near −3.5 and a small ε₂.", "From 3.72 eV to 4.21 eV, ε₁ is negative for one polarisation and positive for another, and that is the widest of several such stretches. But to count as hyperbolic it has to be larger in size than ε₂ in both, and no such range is 0.05 eV wide. Within that stretch it comes nearest at 3.84 eV, where ε is 2.5 + 15i along a, 0.85 + 18i along b and −4.2 + 24i along c."]}, "run_times": {"this_property": ["r²SCAN+rVV10 single point with independent-particle optics (10 atoms, 240 k-points, 120-point k-mesh for the optics, 157 bands, k·p interpolation between the k-points): 45 s on 16 vCPUs (AMD EPYC)."]}}